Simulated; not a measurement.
{"formula": "SrPbGeO4", "space_group": "P2_12_12_1", "property": "spin–orbit splittings at the band edges", "method": {"name": "r²SCAN with spin–orbit coupling", "program": "dft", "known_error": "In our tests on 11 semiconductors with no atom heavier than tellurium, r²SCAN's split-off energies were typically 5% under the measured ones (in Carrier and Wei, arXiv:cond-mat/0403409), while its gaps are usually too narrow, and its spin splittings have had only one test against measurement (Sakano et al., arXiv:1205.3005)."}, "notes": ["The bands, and so the gap, were made self-consistent with spin–orbit coupling, with no atom moved.", "Coordinates of k are in the reciprocal axes of the conventional cell.", "The remaining notes are on the crystal's structure and ground state.", "The gap in r²SCAN is typically 20 to 30% too narrow, by our tests.", "With spin–orbit coupling a gap in r²SCAN is usually too narrow, so it needn't be nearer the real one than the gap without."], "values": {"r²SCAN_gap_without_the_coupling_eV": 4.04, "r²SCAN_gap_with_the_coupling_eV": 3.73, "valence_top_at": "near k = (0.33, 0.42, 0)", "conduction_bottom_at": "near k = (0.44, 0.44, 0.21)", "valence_spin_splitting_meV": 4, "conduction_spin_splitting_meV": 130}, "structure": {"cell": {"a": 6.008, "b": 7.323, "c": 9.966}, "sites": [["Sr", "4a", 0.0209, 0.2484, 0.2075], ["Pb", "4a", 0.0681, 0.4371, 0.592], ["Ge", "4a", 0.0247, 0.9634, 0.587], ["O", "4a", 0.0458, 0.5607, 0.0693], ["O", "4a", 0.1075, 0.7374, 0.5499], ["O", "4a", 0.2114, 0.4898, 0.8082], ["O", "4a", 0.2493, 0.9455, 0.1738]], "relaxed_in": "r²SCAN", "starting_structure": "a calculated one from the Materials Project"}, "ground_state": {"method": "r²SCAN", "program": "dft", "energy_above_hull_meV_per_atom": 0, "magnetic_order": "none"}, "notes_on_the_results": {"notes": ["Without the coupling, neither edge is a threefold level that lies clear of the other bands, so no split-off energy is given.", "Spins at the valence edge: the band's two branches lie 3.9 meV apart. The edge lies 0.188 Å⁻¹ from the zone-boundary point k = (0.5, 0.5, 0), where time reversal makes them meet, and 40 meV higher than the band there. That is more than the splitting, so the edge has been moved by something else, and no linear coefficient describes it.", "Spins at the conduction edge: the next level's spin isn't opposed to the edge's. The edge and the nearest level with an opposed spin lie 125 meV apart. The edge lies 0.156 Å⁻¹ from the zone-boundary point k = (0.5, 0.5, 0), where time reversal makes them meet, and 50 meV lower than the band there. At that point the level is fourfold, or nearly, so no one linear coefficient describes it. In the directions that were tried, a step of 0.004 Å⁻¹ parts the two levels nearest the gap as an α of up to 0.22 eV Å would, which doesn't count."]}, "run_times": {"this_property": ["r²SCAN+SOC single point with band energies (28 atoms, 24 k-points, with a search for the band edges over many further k-points): 3.2 min on 16 vCPUs (AMD EPYC)."]}}